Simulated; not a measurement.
{"formula": "BaRh2Ge4S6", "space_group": "Pbca", "property": "point defect", "of": {"defect": "Cl on S's site", "site": ["S", "8c", 0.0041, 0.5516, 0.0044]}, "method": {"name": "HSE06 supercell at one k-point, with the atoms held where r²SCAN left them after a search in PBEsol, and corrected for its size", "program": "VASP 6.6.1, with our DFT code for the band gap and the permittivities, and pydefect 0.10.1 for the correction"}, "notes": ["Charges from +1 to −1 were calculated, in a supercell of 104 atoms whose images lie 8.4 Å apart. There, at one mean-value k-point, away from Γ, VASP relaxed twelve defect structures with PBEsol, and then, with r²SCAN, the best at each charge that the defect held. A relaxation stops, often at its first step in the second functional, once it is predicted to gain under 4 meV more in the first or 8 meV in the second, and that gain is counted. One that runs out of steps may have up to 50 meV left. The size correction (after Kumagai and Oba) uses a static permittivity of 16.2 to 18.6 by axis. Of three sites it is on the one that is lowest at a charge of +1, by 0.63 and 1.24 eV in PBEsol. Its other charges were started only there, and on another site its levels may differ.", "Only the nearest neighbours are listed, so longer bonds may be left out.", "The remaining notes are on the crystal's structure and ground state.", "The gap in r²SCAN is typically 20 to 30% too narrow, by our tests."], "caution": "Some of these results are doubtful; see the notes after them.", "structure": {"cell": {"a": 5.93, "b": 29.333, "c": 5.989}, "sites": [["Ba", "4a", 0, 0, 0], ["Rh", "8c", 0.0126, 0.2005, 0.4953], ["Ge", "8c", 0.0815, 0.6234, 0.9187], ["Ge", "8c", 0.1101, 0.6841, 0.3799], ["S", "8c", 0.0041, 0.5516, 0.0044], ["S", "8c", 0.0119, 0.1135, 0.9625], ["S", "8c", 0.1258, 0.2233, 0.8813]], "relaxed_in": "r²SCAN", "starting_structure": "a measured one from the Crystallography Open Database"}, "values": {"host_band_gap_eV": 2.06}, "ground_state": {"method": "r²SCAN", "program": "our DFT code", "energy_above_hull_meV_per_atom": 13, "magnetic_order": "none"}, "notes_on_the_results": {"notes": ["VASP then ran HSE06 on two of the defect's structures and on the perfect cell, with the atoms held. Those are the states that were stable in r²SCAN or might become so, and the hybrid hasn't tested any other charge. The valence-band top is the perfect cell's highest level, moved by r²SCAN's step from its k-point to the true top, and the gap of 2.1 eV is HSE06's by our DFT code.", "As the Fermi level rises through the gap, the defect's charge seems to go from +1 to −1. (+1/−1) isn't settled: at a charge of 0, the search for a trapped electron found only one that has at most a quarter of its orbital on any one atom, and whose depth this method can't give. Such a carrier can still be a small polaron that one atom shares with its neighbours. By r²SCAN or r²SCAN+rVV10, with the self-interaction taken out, most that we examined had over two thirds of their orbital on seven atoms. Whatever that state's energy, the charges +1 and −1 cross 1.78 eV above the valence-band top and 0.28 eV below the conduction-band bottom, so the donor level is at least that deep. The charge of −1 may not be stable at all, since the state at a charge of 0 may lie lower.", "Counting from the valence-band top, the study from r²SCAN's energies, in the same gap, has (+1/−1) unsettled at 1.68 eV. Not all of that study's levels are settled.", "At a charge of +1, it has 1 Ge at 2.34 Å, where S had 1 Ge at 2.22 Å. At a charge of −1, it has 1 Ge at 2.63 Å and 1 S at 3.09 Å, where S had 1 Ge at 2.22 Å and 1 S at 3.03 Å."], "on_the_method": {"known_error": "Twenty donors' levels were 0.13 eV from measured ones on average, but the eight deeper than 0.1 eV were 0.3 off and the worst 1.2."}}, "run_times": {"this_property": ["Our DFT code, r²SCAN single point (52 atoms, 18 k-points): 15 s on 16 vCPUs (AMD EPYC).", "Our DFT code, HSE06 single point with band energies (52 atoms, 9 k-points, bands at 2 k-points): 5.7 min on 32 vCPUs (AMD EPYC).", "Our DFT code, r²SCAN single point with band energies (52 atoms, 25 k-points, bands at 4 k-points): 20 s on 16 vCPUs (AMD EPYC).", "Our DFT code, r²SCAN DFPT Γ-point phonons, permittivity and Born charges with their ground state (52 atoms, 25 k-points, further k-points of its own for the field's response): 12 min on 16 vCPUs (AMD EPYC).", "pydefect, finite-size charge corrections, 32 runs: 2 to 12 s each on 4 vCPUs, summing to 2.8 min.", "Its runs, timed or not, include those on the perfect crystal, and the semilocal search for the defect's structures."]}}